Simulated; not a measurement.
{"formula": "RbY3F10", "space_group": "Fm-3m", "property": "surface energy and band edges", "of": {"face": "(1 0 0)", "termination": "Y, with half a plane of Rb at 0.12 Å and 4 F at 1.10 Å beneath it as cut"}, "method": {"name": "r²SCAN on a slab, with HSE06 for the band edges that are marked so", "program": "dft", "known_error": "In our tests on ten faces, ionisation energies were on average 0.4 eV off in HSE06 and 0.8 in r²SCAN, and up to 1.1 and 1.7 too low (MgO), and seven faces' affinities 0.3 and 0.4 eV off on average, and up to 0.9 and 1.2; the surface energy is untested."}, "notes": ["The band edges are the crystal's own, and leave out the face's states in the gap.", "The cut isn't flat, but goes round some atoms.", "The cut breaks 23.8 Rb–F (2.80 to 3.21 Å) and 11.9 Y–F (2.35 Å) bonds per nm², for the two new faces together.", "The slab is bare and stoichiometric. A learned potential (PET-OMat) chose its cut and starting positions, from which r²SCAN relaxed it, with its middle held. A reconstruction may have been missed.", "The remaining notes are on the crystal's structure and ground state.", "The gap of a halide in r²SCAN is typically 25 to 35% too narrow, by our tests."], "caution": "Some of these results are doubtful; see the notes after them.", "structure": {"cell": {"a": 11.589}, "sites": [["Rb", "8c", 0.25, 0.25, 0.25], ["Y", "24e", 0.2599, 0, 0], ["F", "32f", 0.3893, 0.3893, 0.3893], ["F", "48h", 0, 0.1655, 0.1655]], "relaxed_in": "r²SCAN", "starting_structure": "a calculated one from the Materials Cloud three-dimensional crystals database, as copied in the data set Massive Atomic Diversity", "slab": {"atoms": 84, "thickness_A": 17.4, "surface_cell": {"a": 8.2, "b": 8.2, "gamma": 90.0}}}, "values": {"surface_energy_J_per_m2": 0.73, "ionisation_energy_eV": 7.86, "electron_affinity_eV": 0.09, "ionisation_energy_hse06_eV": 8.96, "electron_affinity_hse06_eV": -0.34, "filled_surface_states_above_valence_top_eV": 0.13, "tensile_surface_stress_averaged_over_directions_N_per_m": 0.4, "outer_atoms_move_out_from_slab_middle_A": {"Y": -1.11}}, "ground_state": {"method": "r²SCAN", "program": "dft", "energy_above_hull_meV_per_atom": 0, "magnetic_order": "none"}, "notes_on_the_results": {"notes": ["Relaxing forms new Y–F bonds of 2.22 Å in place of severed ones.", "It moves F atoms by up to 1.2 Å, so the values are of a face that has rearranged, and may no longer end as it was cut.", "The slab's lowest empty level lies 0.6 eV below the crystal's conduction band. It isn't counted as a state of the face, since it is bound by under 0.7 eV, if at all, and so probably spreads into the vacuum.", "The gap is wider than any in our tests, so the band edges may be off by more than in those."]}, "run_times": {"this_property": ["The learned potential PET-OMat, first guess at the structure, which DFT may not use (28 atoms): 13 s on 4 vCPUs (AMD EPYC).", "The learned potential PET-OMat, screening and relaxations of candidate slabs, 4 runs: from 76 s (at most 128 atoms, 1 face) to 5.6 min (at most 200 atoms, 2 faces) on 16 vCPUs (AMD EPYC), summing to 14 min.", "r²SCAN relaxation in a fixed cell, 6 runs (4 k-points, cell with vacuum): from 8 s (56 atoms, 5 steps) to 76 s (140 atoms, 5 steps) on 16 vCPUs, summing to 3.4 min.", "r²SCAN single point, 7 runs (cell with vacuum): from 12 s (56 atoms, 9 k-points) to 2.1 min (140 atoms, 6 k-points) on 16 vCPUs (Intel Xeon), summing to 4.7 min.", "r²SCAN single point, 5 runs: from 23 s (28 atoms, 36 k-points) to 55 s (56 atoms, 4 k-points, cell with vacuum) on 4 vCPUs (Intel Xeon), summing to 2.9 min.", "r²SCAN single point with band energies, 3 runs (cell with vacuum): from 31 s (84 atoms, 9 k-points, bands at 7 k-points) to 2.4 min (140 atoms, 6 k-points, bands at 14 k-points) on 16 vCPUs (Intel Xeon), summing to 4.0 min.", "r²SCAN single point with band energies (28 atoms, 16 k-points, bands at 1 k-point): 9 s on 4 vCPUs (Intel Xeon).", "HSE06 single point, 4 runs: from 13 s (28 atoms, 16 k-points) to 3.4 min (84 atoms, 4 k-points, cell with vacuum) on 16 vCPUs, summing to 5.6 min.", "Together these used 8.6 vCPU-hours.", "These runs were for 3 cuts of its faces together."]}}